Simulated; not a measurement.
{"material": "monolayer GaTe on Ta(100)", "family": "contacts to monolayer semiconductors", "design": {"channel": "GaTe", "contact": "Ta", "face": "(100)"}, "method": "r²SCAN+rVV10 with PAW at 420 eV and 0.1 eV of Gaussian smearing relaxes one sheet on a slab at least 6.5 Å thick, from a structure that the learned potential PET-MAD has chosen and relaxed. A metal's values are the mean of two thicknesses. The free sheet's band edges are HSE06's, with spin–orbit shifts from r²SCAN in VASP.", "check_against_measurements": {"summary": "Against published spectra of 18 monolayers on clean conductors (such as those of Bruix et al.), hole barriers were 0.20 eV off (root mean square, and 0.64 at worst), and the change from one channel to another 0.13 eV off, while three monolayer transistors' electron barriers (Xing et al. and Liu et al.) were 0.16 to 0.63 eV under the calculated ones. The change from one contact to another is much less sure: in those spectra it was 0.23 eV off, no better than predicting no change (0.20), and in devices, mostly of thicker flakes that were calculated as one sheet, it was 0.34 eV off against 0.42, a gain that rests on one laboratory's series, with only 5 of 14 large calculated changes measured at half their size or more. One more measured contact gave no result, as its relaxation didn't settle. A later comparison, with one spectrum each of MoSSe, WSSe, PtTe₂, phosphorene, arsenene and PbI₂ (such as that of Sakano et al.), was worse: their hole barriers were 0.38 eV off (0.73 for phosphorene), and a change of channel 0.41 eV, against 0.73 for predicting none. Beyond those, only the dichalcogenides of Mo and W, PtSe₂, InSe and GaSe were compared. The other properties, the metallic compounds and most of the other contacts weren't.", "properties": {"electron barrier": {"bar": "missed, with an error of 0.23 eV in a change of contact in spectra, against 0.20 for predicting no change, though it met the bar in devices and, over all the spectra, for a change of channel", "least_change_taken_as_resolved": "0.45 eV"}, "hole barrier": {"bar": "missed, with an error of 0.23 eV in a change of contact in spectra, against 0.20 for predicting no change, though it met the bar in devices and, over all the spectra, for a change of channel", "least_change_taken_as_resolved": "0.45 eV"}}, "failed": {"a barrier's change between two contacts, against spectra": "an error in a change of 0.23 eV, against a bar of 0.40 and 0.20 for predicting no change, though it beat that against devices"}}, "no_result": "The atoms were still rearranging after 21 steps of relaxation.", "run_times": ["starting structure from the learned potential PET-MAD, 2 runs (169 to 190 atoms): 158 to 241 s each on 16 vCPUs (AMD EPYC).", "r²SCAN+rVV10 relaxation in our DFT code, 4 runs (169 to 190 atoms): 3,091 to 5,799 s each on 60 vCPUs (AMD EPYC, Intel Xeon).", "r²SCAN+rVV10 single point in our DFT code (169 atoms): 280 s on 60 vCPUs (Intel Xeon).", "r²SCAN+rVV10 single points on the whole and its two parts in our DFT code (169 atoms): 805 s on 60 vCPUs (Intel Xeon)."]}